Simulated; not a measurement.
{"formula": "GaAl3N4", "space_group": "P-43m", "property": "point defect", "of": {"defect": "N vacancy"}, "method": {"name": "r²SCAN supercell at one k-point, searched from several starting structures in PBEsol, corrected for its size, and set against HSE06's band edges", "program": "VASP 6.6.1, with our DFT code for the band edges and the permittivity, and pydefect 0.10.1 for the correction", "known_error": "Seven anion vacancies' levels were 0.6 eV from measured ones on average; formation energies were 0.5 eV off for Schottky and Frenkel pairs, nearly all in halides, and a like calculation of neutral oxygen vacancies was 0.8 eV off."}, "notes": ["Aligned by the mean electrostatic potential, HSE06's valence-band top lies 0.65 eV below r²SCAN's, and its conduction-band bottom 0.01 eV below r²SCAN's, whose gap is 4.00 eV with the supercell's settings. Unless it is said below, a deep level stays put while those edges move, so its depth changes by that edge's shift.", "The remaining notes are on the crystal's structure and ground state.", "The gap in r²SCAN is typically 20 to 30% too narrow, by our tests."], "caution": "Some of these results are doubtful; see the notes after them.", "structure": {"cell": {"a": 4.401}, "sites": [["Ga", "1a", 0, 0, 0], ["Al", "3c", 0, 0.5, 0.5], ["N", "4e", 0.2555, 0.2555, 0.2555]], "relaxed_in": "r²SCAN", "starting_structure": "a calculated one from the Open Quantum Materials Database"}, "values": {"host_band_gap_eV": 4.63, "stable_charges": [3, 2, 1, 0, -1], "transition_levels": [{"charges": "+3/+2", "above_valence_band_eV": 0.59, "below_conduction_band_eV": 4.04}, {"charges": "+2/+1", "above_valence_band_eV": 0.89, "below_conduction_band_eV": 3.74}, {"charges": "+1/0", "above_valence_band_eV": 3.9, "below_conduction_band_eV": 0.73}, {"charges": "0/-1", "above_valence_band_eV": 4.48, "below_conduction_band_eV": 0.15}], "formation_energy_with_fermi_level_at_valence_band_top_eV": {"+3": -1.01, "+2": -0.41, "+1": 0.48, "0": 4.38, "-1": 8.86, "-2": 14.02}, "formation_energy_with_fermi_level_in_mid_gap_eV": 2.79, "growth_for_these_energies": {"favours_the_defect": "most", "chemical_potentials_from_elements_at_0_K_eV": {"N": -1.31}, "in_equilibrium_with": ["the phases into which the crystal would decompose, in its place", "elemental Ga", "solid AlN from the Materials Project"]}, "opposite_growth": {"chemical_potentials_from_elements_at_0_K_eV": {"N": -1.03}, "in_equilibrium_with": ["the phases into which the crystal would decompose, in its place", "N₂ gas at 1000 K and 1 bar"], "adds_to_formation_energy_eV": 0.28}, "unpaired_electrons": {"+3": 0, "+2": 1, "+1": 0, "0": 1, "-1": 0}, "capture_of_a_carrier": {"charge_before": 2, "captures": "electron", "zero_phonon_line_eV": 3.74, "relaxation_energy_eV": 0.99, "mean_phonon_energy_meV": 53, "huang_rhys_factor": 18.7, "classical_barrier_to_nonradiative_capture_eV": 1.92, "emission_peak_if_radiative_eV": 2.75, "emission_width_at_300_K_eV": 0.61}}, "ground_state": {"method": "r²SCAN", "program": "our DFT code", "energy_above_hull_meV_per_atom": 20, "magnetic_order": "none"}, "notes_on_the_results": {"notes": ["Charges from +3 to −3 were calculated, in a supercell of 72 atoms whose images lie 9.8 Å apart. There, at one mean-value k-point, away from Γ, VASP relaxed 19 defect structures with PBEsol, and then, with r²SCAN, the best at each charge that the defect held. A relaxation stops, often at its first step in the second functional, once it is predicted to gain under 4 meV more in the first or 8 meV in the second, and that gain is counted. One that runs out of steps may have up to 50 meV left. The size correction (after Kumagai and Oba) uses a static permittivity of 8.4.", "At a charge of +3, its 3 nearest Al (at first 1.89 Å away) move about 0.45 Å outwards, and its nearest Ga (at first 1.95 Å away) moves about 0.4 Å outwards. At a charge of +2, with one unpaired electron, its 3 nearest Al (at first 1.89 Å away) move about 0.25 Å outwards, and its nearest Ga (at first 1.95 Å away) moves about 0.15 Å outwards. At a charge of +1, its 3 nearest Al (at first 1.89 Å away) move about 0.1 Å outwards, and its nearest Ga (at first 1.95 Å away) moves about 0.1 Å inwards. At a charge of 0, with one unpaired electron and 38% of the atoms' spin on one Ga and two Al, its 3 nearest Al (at first 1.89 Å away) move by under 0.05 Å on average, and its nearest Ga (at first 1.95 Å away) moves about 0.1 Å inwards. At a charge of −1, its 3 nearest Al (at first 1.89 Å away) move about 0.05 Å inwards, and its nearest Ga (at first 1.95 Å away) moves about 0.15 Å inwards.", "These energies put the crystal 20 meV per atom above its competing phases of other formulas, which is within the functional's error, so it is taken as level with them, which narrows the chemical potentials' range or fixes them.", "At a charge of +2 the defect can capture an electron from the conduction-band bottom, which frees 3.74 eV. The atoms then move, by 2.4 amu^½ Å in mass-weighted distance, and give 0.99 eV to phonons, so the emission peaks at 2.75 eV. Of that relaxation, 0.20 eV is the correction for the cell's size, mostly for the ions' polarisation beyond it. The motion and its forces are only those within the cell. By the forces that set off that motion, the phonons' mean energy is 53 meV, and so the Huang–Rhys factor is 19. That makes the band 0.54 eV wide at half its height in the cold, and 0.61 eV at 300 K. The two states' parabolas cross 1.9 eV up, which is the classical barrier to capture without light. Any error in HSE06's gap passes into these energies. Stiff modes rule the phonons' mean energy, so the Huang–Rhys factor is a lower bound. In our tests in GaN, this method's emission peaks were 0.15 to 0.9 eV too low.", "With the Fermi level at the valence-band top, the formation energy is 19.76 eV at a charge of −3. By these runs that charge is never stable, and in a larger cell the defect may not keep it.", "N₂ is taken as no richer than at 1000 K and 1 bar, and all else is at 0 K. With the Fermi level less than 0.34 eV above the valence-band top its energy is below zero, so it would form until it had pushed the Fermi level back.", "The size correction reaches 1.9 eV, so the energy at a charge of +3 is less sure. The level (+3/+2) lies inside r²SCAN's own valence band, and would leave the gap if it moved with that edge to HSE06's. HSE06 often makes so wide a gap too narrow, by a few tenths of an eV or, in the widest, by over 2 eV, so levels may lie further from one edge or both than is given, and one just inside the true gap may be missed. The edges' error also passes into the formation energies of charged states, and of those with a shallow or localised carrier.", "The remaining notes are on the crystal's structure and ground state.", "Another structure of this formula, one from Alexandria in space group Pmn2_1, lies 18 meV per atom below the crystal."]}, "run_times": {"this_property": ["Our DFT code, r²SCAN single point (8 atoms, 5×5×5 k-mesh): 5 s on 4 vCPUs (AMD EPYC).", "Our DFT code, HSE06 single point with band energies (8 atoms, 54 k-points, bands at 1 k-point): 8 s on 16 vCPUs (AMD EPYC).", "Our DFT code, r²SCAN single point with band energies (8 atoms, 256 k-points, bands at 4 k-points): 6 s on 4 vCPUs (AMD EPYC).", "Our DFT code, r²SCAN DFPT Γ-point phonons, permittivity and Born charges with their ground state (8 atoms, 5×5×5 k-mesh, further k-points of its own for the field's response): 20 s on 4 vCPUs (AMD EPYC).", "pydefect, finite-size charge corrections, 24 runs: 2 to 3 s each on 4 vCPUs, summing to 51 s.", "Its runs, timed or not, include those on the perfect crystal, and any on an element, but not those behind its hull of competing phases."]}}